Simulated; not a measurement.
{"material": "amorphous SiO₂/largely crystalline HfO₂ with an oxide layer of 50% Nb and 50% Sc", "family": "dipole layers between amorphous silica and largely crystalline hafnia", "design": {"dopant": "Sc", "codopant": "Nb", "share": 50}, "added_cations_1e14_per_cm2": {"Nb": 3.63, "Sc": 3.63}, "method": "Learned potentials made this structure. NEP89 quenched the two films, and PET-MAD relaxed them, and then, with every mass set to 25 u, melted the middle of the stack at 5000 K, held it at 3200 K for 4.5 ps, cooled it to 1400 K in 9 ps and then to 100 K, and relaxed it. r²SCAN at 500 eV (PAW, Γ point, dipole correction) then relaxed it for up to 12 steps, towards 0.12 eV/Å. Atoms tagged 0 stayed where the potentials put them, and those tagged 2 moved as one body. The undoped stacks' and crystalline oxides' values were calculated beforehand in the DFT code, with the same PAW files. A threshold shift is the vacuum step of a blank, which is the same stack with a layer of HfO₂, less this stack's.", "check_against_measurements": "This method missed its check: for six elements, differences between mean shifts were 0.32 V off, where 0.25 was allowed and predicting no change gives 0.44. That supports a large change's direction, and not its size. The other quantities are unchecked. No measured shift was compared for Nb. Measured with Sc alone, in other stacks: −0.05 V for a whole film of its oxide, with fixed charge taken out (Adachi et al., ECS Transactions 11(4), 157, 2007).", "limits": "There is no silicon channel, gate metal or fixed charge, and the layer was put at the interface by hand. The potentials have no explicit long-range electrostatics. PET-MAD's energies favour large dipoles more than r²SCAN's do, so it probably exaggerates differences between layers. The slab's free faces can set its gap. The melt's height is fixed by an assumed volume for each oxide, which the added thickness mostly repeats.", "note": "This is one small glass. Its step scatters from glass to glass by 0.6 to 1.2 V, depending on the layer, so only the mean of many is a prediction. A state's shares are as the DFT code divides it among the atoms, and another division would give other shares.", "zero_of_the_shifts": "The blank only adds HfO₂ to HfO₂, which should shift nothing, yet its vacuum step lies 0.26 ± 0.05 V from that of the stack with no layer, for an unknown cause. So the zero of these shifts is unsure by about that much, and those from the blank were mostly more negative than the measured ones. This layer's mean shift is negative from the blank and positive from the stack with no layer, so the calculation doesn't show which way it moves a threshold.", "threshold_shift_of_all_cells_V": {"mean": -0.1, "standard_error": 0.065, "cells": 128, "mean_from_the_stack_with_no_layer": 0.164}, "r2SCAN": {"vacuum_step_hafnia_less_silica_eV": -1.141, "slab_gap_eV": 3.335, "highest_filled_state_shares": {"Si": 0.0, "O": 0.95, "Hf": 0.05, "Sc": 0.0, "Nb": 0.0}, "lowest_empty_state_shares": {"Si": 0.01, "O": 0.32, "Hf": 0.01, "Sc": 0.02, "Nb": 0.63}, "threshold_shift_V": -0.387, "largest_force_left_eV_per_angstrom": 0.163, "dopants": {"Nb": {"effective_coordination_number": 4.4, "oxygen_bond_angstrom": 1.905, "share_of_its_oxygens_on_Si": 0.35, "share_of_its_oxygens_on_Hf": 0.24}, "Sc": {"effective_coordination_number": 5.1, "oxygen_bond_angstrom": 2.08, "share_of_its_oxygens_on_Si": 0.0, "share_of_its_oxygens_on_Hf": 0.72}}, "Si_O_Si_bridges": 44, "oxygens_on_one_Si": 8, "O_O_bonds": 0}, "structure_from_the_learned_potentials": {"cell_angstrom": [10.5, 10.5, 29.0], "elements": "Si O O O O O O O O O Si O Si O O Si Si Si O O O O Si O O O O O Si O O Si O O O Si Si O O O O O O O O Si O Si O O Si Si Si O Si Si Si Si O O Si O O Si O O O Si O O Si O O O Hf Hf Hf O O Hf Hf O O O O Hf O O O Hf O O Hf O O O Hf O O Hf Hf Hf O Hf O O O O Hf O Hf O O O Hf Hf O O O O Hf O Hf O Hf O O O O Hf O O O O O O O Hf O O O O Hf Hf O O Sc Nb O Nb O O O Nb Nb O Sc Sc O O O Sc O O O O O O", "tags": "101111111000101100001001001001001111110001001000101111111000110011000111211211111111222211121212121221211221222221112122212122121222112111211222111111111111111111111111", "positions_angstrom": [[6.478, 3.876, 11.358], [1.604, 3.578, 8.525], [0.099, 3.284, 10.773], [9.696, 1.229, 11.958], [7.693, 8.12, 11.865], [9.048, 1.697, 9.413], [10.036, 9.23, 12.375], [6.153, 4.824, 10.078], [5.505, 9.405, 10.522], [5.848, 6.997, 8.887], [1.526, 3.075, 6.991], [8.261, 9.441, 5.26], [9.286, 2.358, 10.869], [1.726, 1.472, 6.926], [9.872, 6.69, 11.655], [10.172, 6.679, 10.074], [8.939, 3.014, 5.906], [4.393, 4.19, 6.933], [9.164, 0.213, 7.383], [5.529, 4.785, 5.875], [3.36, 1.979, 12.601], [5.599, 0.946, 6.089], [9.341, 0.075, 5.766], [9.368, 2.344, 16.441], [7.541, 5.536, 7.445], [2.897, 3.779, 6.328], [4.855, 5.986, 16.263], [0.413, 10.182, 5.504], [8.28, 0.438, 8.704], [2.771, 3.559, 10.698], [4.138, 5.215, 8.166], [7.196, 8.347, 5.892], [0.834, 5.544, 9.907], [8.014, 9.92, 10.009], [0.906, 10.41, 10.412], [2.878, 0.892, 13.668], [1.438, 9.236, 9.383], [3.78, 1.002, 10.168], [1.435, 9.415, 7.744], [3.192, 10.084, 5.856], [8.231, 4.339, 5.203], [7.96, 3.213, 11.309], [5.116, 2.912, 7.629], [6.744, 0.899, 8.419], [8.686, 6.65, 9.374], [7.1, 5.345, 5.885], [7.702, 2.66, 6.93], [7.386, 6.855, 8.388], [2.99, 8.999, 9.796], [7.171, 6.848, 5.205], [1.325, 3.998, 10.029], [4.966, 5.766, 9.47], [0.329, 0.052, 11.953], [6.273, 4.733, 12.752], [4.251, 10.014, 9.675], [9.195, 7.871, 12.517], [6.979, 9.473, 11.245], [1.708, 10.411, 6.487], [7.702, 8.119, 7.422], [9.097, 1.572, 5.115], [3.786, 2.327, 11.107], [2.14, 4.331, 15.5], [4.488, 10.1, 8.085], [6.295, 1.896, 7.227], [0.432, 8.007, 9.586], [1.46, 0.34, 13.098], [5.653, 8.899, 5.91], [4.717, 10.113, 6.476], [10.487, 3.394, 6.417], [5.339, 2.749, 11.228], [3.31, 3.194, 15.6], [3.99, 6.239, 10.675], [4.622, 5.956, 23.885], [6.281, 5.985, 20.179], [5.17, 6.03, 18.326], [6.06, 9.459, 22.358], [10.215, 2.478, 18.458], [3.548, 5.729, 19.472], [3.573, 9.353, 19.874], [7.658, 0.685, 19.811], [2.408, 7.658, 19.675], [4.876, 9.323, 16.191], [6.13, 4.191, 18.292], [10.059, 6.057, 16.288], [2.18, 5.958, 23.834], [0.81, 2.458, 22.353], [9.872, 9.458, 23.885], [4.946, 0.709, 22.067], [6.328, 7.704, 18.231], [5.064, 2.323, 18.475], [8.955, 7.686, 18.036], [10.194, 7.708, 22.07], [5.008, 9.437, 18.352], [4.947, 7.707, 22.072], [4.573, 6.822, 13.836], [10.196, 4.209, 22.069], [10.292, 9.434, 18.522], [2.18, 2.458, 23.826], [9.541, 9.568, 16.358], [8.726, 4.206, 23.462], [6.063, 2.458, 22.363], [7.661, 4.26, 19.727], [9.872, 5.957, 23.885], [7.707, 7.679, 19.754], [6.292, 9.526, 20.127], [4.946, 4.206, 22.071], [2.221, 0.705, 21.871], [8.942, 4.294, 18.072], [0.811, 5.958, 22.359], [2.18, 9.461, 23.832], [3.474, 4.205, 23.459], [7.431, 2.46, 23.841], [7.474, 4.203, 21.878], [6.496, 0.743, 18.051], [2.247, 4.169, 19.788], [8.785, 7.807, 15.904], [7.473, 0.713, 21.878], [1.036, 2.42, 20.218], [7.473, 7.707, 21.877], [4.621, 9.457, 23.882], [3.474, 0.706, 23.457], [8.809, 2.529, 19.927], [6.06, 5.956, 22.361], [3.887, 3.176, 17.083], [3.475, 7.706, 23.46], [7.43, 9.461, 23.832], [1.084, 9.457, 20.204], [2.224, 4.209, 21.872], [1.024, 0.7, 18.267], [8.725, 7.707, 23.461], [9.874, 2.456, 23.882], [10.194, 0.707, 22.067], [9.054, 0.66, 18.331], [3.911, 0.648, 18.24], [4.621, 2.455, 23.885], [6.298, 2.372, 20.198], [0.989, 4.134, 18.247], [2.436, 0.671, 19.708], [7.431, 5.959, 23.834], [7.287, 5.295, 15.365], [8.816, 5.97, 19.967], [2.223, 7.707, 21.876], [0.811, 9.458, 22.357], [8.726, 0.707, 23.461], [1.101, 5.959, 20.224], [1.926, 7.19, 15.275], [3.721, 7.648, 15.887], [5.906, 9.988, 14.5], [9.386, 7.373, 14.047], [3.226, 6.735, 12.376], [2.516, 8.275, 12.319], [6.639, 10.234, 12.672], [3.563, 2.588, 19.803], [0.982, 5.584, 14.73], [5.651, 5.271, 14.515], [4.565, 3.754, 14.656], [8.961, 4.288, 15.951], [8.299, 0.713, 16.479], [1.01, 7.761, 18.273], [1.841, 5.602, 12.979], [3.762, 7.73, 17.97], [10.268, 5.975, 18.478], [4.044, 10.275, 13.881], [6.683, 0.94, 15.218], [7.131, 8.618, 15.09], [2.764, 1.768, 15.055], [10.086, 4.415, 14.343], [8.859, 9.382, 19.992]]}, "structure_after_r2SCAN": {"cell_angstrom": [10.5, 10.5, 29.0], "elements": "Si O O O O O O O O O Si O Si O O Si Si Si O O O O Si O O O O O Si O O Si O O O Si Si O O O O O O O O Si O Si O O Si Si Si O Si Si Si Si O O Si O O Si O O O Si O O Si O O O Hf Hf Hf O O Hf Hf O O O O Hf O O O Hf O O Hf O O O Hf O O Hf Hf Hf O Hf O O O O Hf O Hf O O O Hf Hf O O O O Hf O Hf O Hf O O O O Hf O O O O O O O Hf O O O O Hf Hf O O Sc Nb O Nb O O O Nb Nb O Sc Sc O O O Sc O O O O O O", "tags": "101111111000101100001001001001001111110001001000101111111000110011000111211211111111222211121212121221211221222221112122212122121222112111211222111111111111111111111111", "positions_angstrom": [[6.416, 3.782, 11.289], [1.604, 3.578, 8.525], [0.1, 3.284, 10.763], [9.634, 1.232, 11.947], [7.58, 8.027, 11.735], [9.067, 1.684, 9.399], [9.814, 9.229, 12.4], [6.072, 4.768, 10.054], [5.456, 9.397, 10.467], [5.848, 6.997, 8.887], [1.526, 3.075, 6.991], [8.261, 9.441, 5.26], [9.277, 2.368, 10.844], [1.726, 1.472, 6.926], [9.893, 6.708, 11.53], [10.176, 6.661, 9.96], [8.939, 3.014, 5.906], [4.393, 4.19, 6.933], [9.164, 0.213, 7.383], [5.529, 4.785, 5.875], [3.11, 1.996, 12.498], [5.599, 0.946, 6.089], [9.341, 0.075, 5.766], [9.298, 2.045, 15.934], [7.541, 5.536, 7.445], [2.897, 3.779, 6.328], [4.517, 5.794, 15.991], [0.413, 10.182, 5.504], [8.28, 0.438, 8.704], [2.805, 3.596, 10.623], [4.138, 5.215, 8.166], [7.196, 8.347, 5.892], [0.827, 5.537, 9.804], [8.004, 9.893, 9.978], [0.791, 10.343, 10.402], [2.732, 0.846, 13.545], [1.402, 9.218, 9.364], [3.687, 0.986, 10.12], [1.435, 9.415, 7.744], [3.192, 10.084, 5.856], [8.231, 4.339, 5.203], [7.922, 3.19, 11.23], [5.116, 2.912, 7.629], [6.744, 0.899, 8.419], [8.673, 6.618, 9.346], [7.1, 5.345, 5.885], [7.702, 2.66, 6.93], [7.386, 6.855, 8.388], [2.946, 8.995, 9.787], [7.171, 6.848, 5.205], [1.327, 4.008, 10.02], [4.93, 5.781, 9.476], [0.194, -0.011, 11.922], [6.198, 4.58, 12.7], [4.198, 10.009, 9.654], [9.079, 7.797, 12.372], [6.928, 9.436, 11.165], [1.708, 10.411, 6.487], [7.702, 8.119, 7.422], [9.097, 1.572, 5.115], [3.718, 2.308, 11.056], [1.819, 4.17, 15.102], [4.488, 10.1, 8.085], [6.295, 1.896, 7.227], [0.393, 7.988, 9.457], [1.318, 0.222, 13.071], [5.653, 8.899, 5.91], [4.717, 10.113, 6.476], [10.487, 3.394, 6.417], [5.294, 2.628, 11.22], [3.033, 3.138, 15.434], [3.938, 6.243, 10.674], [4.176, 5.604, 23.483], [5.866, 5.636, 19.801], [4.735, 5.696, 18.028], [5.615, 9.107, 21.957], [9.807, 2.118, 18.007], [3.108, 5.44, 19.149], [3.15, 9.054, 19.54], [7.233, 0.34, 19.368], [1.985, 7.338, 19.301], [4.677, 9.072, 15.839], [5.714, 3.864, 17.924], [9.853, 5.705, 15.938], [1.734, 5.606, 23.432], [0.364, 2.106, 21.951], [9.427, 9.106, 23.483], [4.5, 0.357, 21.665], [5.87, 7.386, 17.905], [4.593, 2.016, 18.19], [8.532, 7.339, 17.682], [9.749, 7.356, 21.669], [4.598, 9.175, 18.068], [4.501, 7.355, 21.67], [4.463, 6.69, 13.62], [9.75, 3.857, 21.667], [9.884, 9.091, 18.128], [1.734, 2.106, 23.425], [9.584, 9.07, 16.0], [8.28, 3.854, 23.06], [5.618, 2.106, 21.962], [7.243, 3.891, 19.322], [9.427, 5.605, 23.483], [7.275, 7.345, 19.381], [5.873, 9.144, 19.783], [4.5, 3.854, 21.669], [1.776, 0.353, 21.47], [8.508, 3.922, 17.63], [0.366, 5.607, 21.957], [1.734, 9.109, 23.43], [3.028, 3.853, 23.057], [6.985, 2.108, 23.439], [7.028, 3.851, 21.476], [5.867, 0.391, 17.87], [1.84, 3.819, 19.376], [8.504, 7.435, 15.633], [7.028, 0.361, 21.476], [0.6, 2.086, 19.802], [7.027, 7.355, 21.475], [4.175, 9.105, 23.481], [3.028, 0.354, 23.055], [8.38, 2.12, 19.454], [5.614, 5.604, 21.959], [3.349, 3.194, 17.007], [3.029, 7.354, 23.058], [6.985, 9.109, 23.43], [0.66, 9.116, 19.805], [1.778, 3.857, 21.471], [0.53, 0.361, 17.896], [8.28, 7.355, 23.059], [9.428, 2.104, 23.48], [9.749, 0.355, 21.665], [8.499, 0.266, 17.687], [3.376, 0.36, 17.833], [4.176, 2.103, 23.484], [5.88, 2.087, 19.826], [0.55, 3.783, 17.857], [1.977, 0.346, 19.333], [6.985, 5.607, 23.432], [7.114, 5.403, 15.218], [8.382, 5.604, 19.567], [1.778, 7.355, 21.475], [0.365, 9.106, 21.955], [8.281, 0.355, 23.06], [0.669, 5.587, 19.825], [1.823, 6.932, 14.548], [3.44, 7.461, 15.555], [5.74, 9.974, 14.355], [9.235, 7.093, 13.816], [2.931, 6.609, 12.3], [2.185, 8.118, 12.082], [6.615, 10.206, 12.581], [3.138, 2.218, 19.545], [0.64, 5.358, 14.252], [5.452, 5.17, 14.368], [4.397, 3.602, 14.595], [8.709, 3.991, 15.555], [8.443, 0.263, 15.716], [0.579, 7.395, 17.918], [1.574, 5.297, 12.536], [3.316, 7.469, 17.594], [9.876, 5.601, 18.134], [3.937, 10.269, 13.624], [6.512, 0.901, 15.121], [7.164, 8.772, 14.928], [2.62, 1.635, 14.972], [9.758, 4.198, 13.86], [8.424, 9.088, 19.571]]}, "run_times": ["melt and quench of 2 cells with the learned potential PET-MAD, 64 runs (168 atoms): 2,104 to 5,550 s each on 4 vCPUs (AMD EPYC, Intel Xeon).", "r²SCAN relaxation, 128 runs (168 atoms): 101 to 1,248 s each on 16 vCPUs (AMD EPYC, Intel Xeon).", "HSE06 single point, 4 runs (168 atoms): 422 to 907 s each on 16 vCPUs (AMD EPYC, Intel Xeon)."]}